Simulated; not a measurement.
{"formula": "BaTiS3", "space_group": "P6_3/mmc", "property": "Bader charges", "method": {"name": "r²SCAN, with Bader's analysis of the density", "program": "our DFT code", "known_error": "In our tests on over 100 crystals, our DFT code's and VASP's mean charges of an element differed by 0.01 e in the median, and by about 0.3 e at most, in perchlorates, where our DFT code's match a calculation with all the electrons."}, "notes": ["A Bader charge is not an oxidation state: in a salt it's usually smaller, and in an alloy it also counts how the atoms share the space.", "Our own script averages the atoms' charges, and gives any maximum of the density on a bond between two like atoms of a non-metal or metalloid to those atoms.", "Electrons between the atoms, as in an electride, count as an atom's unless the density has a maximum there.", "The remaining notes are on the crystal's structure and ground state.", "A real form can lie above another if it is made at high pressure or temperature. DFT can also misrank two forms, as r²SCAN puts rutile above anatase, and hcp Co above bcc."], "caution": "The crystal's structure or ground state is in some doubt; see the notes after the results.", "structure": {"cell": {"a": 6.78, "c": 5.844}, "sites": [["Ba", "2c", "1/3", "2/3", 0.25], ["Ti", "2a", 0, 0, 0], ["S", "6h", 0.8351, 0.6702, 0.25]], "relaxed_in": "r²SCAN", "starting_structure": "a calculated one from the Materials Project"}, "values": {"mean_charges_e": {"Ba": 1.57, "Ti": 1.85, "S": -1.14}, "mean_basin_volumes_Å3": {"Ba": 26.6, "Ti": 8.6, "S": 27.0}}, "ground_state": {"method": "r²SCAN", "program": "our DFT code", "energy_above_hull_meV_per_atom": 13, "magnetic_order": "none"}, "notes_on_the_results": {"notes": ["The remaining notes are on the crystal's structure and ground state.", "The crystal lies 13 meV per atom above another structure of this formula, one from Alexandria in space group Cc.", "The ground state's bands, in r²SCAN, touch or overlap only slightly, and that functional can close a real gap."]}, "run_times": {"this_property": ["Our DFT code, r²SCAN single point with Bader charges (10 atoms, 576 k-points): 9 s on 4 vCPUs (AMD EPYC)."]}}